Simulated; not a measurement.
{"formula": "Y2MoO5", "space_group": "Pnma", "property": "vacancy", "of": {"defect": "Y vacancy", "charge": 0}, "method": {"name": "r²SCAN+U (U = 2.7 eV on Mo) supercell, relaxed in a fixed cell", "program": "dft", "known_error": ""}, "notes": ["It is in a ferromagnetic supercell of 128 atoms that repeats every 11.7 Å.", "In the compound the chemical potential of Y is at most its element's, and wherever it is lower, the vacancy costs less by as much.", "Only the neutral defect was calculated, though in a crystal with a gap a charged one may cost less.", "The remaining notes are on the crystal's structure and ground state.", "The gap in r²SCAN+U may be too narrow, but a U on Mo or W can also open a gap in a crystal that is really a metal.", "r²SCAN+U can choose the wrong magnetic order, or give one to a crystal that really has none."], "caution": "The crystal's structure or ground state is in some doubt; see the notes after the results.", "values": {"formation_energy_with_its_atom_put_in_its_element_eV": 7.67, "element_as": "hcp Y (space group P6_3/mmc, ferromagnetic in r²SCAN, unlike the real metal; the moments lower that metal by about 40 meV per Y atom)", "change_of_net_moment_muB": -3.0}, "structure": {"cell": {"a": 9.566, "b": 6.512, "c": 5.84}, "sites": [["Y", "8d", 0.1735, 0.001, 0.0286], ["Mo", "4c", 0.4994, 0.25, 0.9444], ["O", "4c", 0.0037, 0.25, 0.9309], ["O", "4c", 0.1832, 0.25, 0.3392], ["O", "4c", 0.2918, 0.25, 0.8188], ["O", "8d", 0.0901, 0.5306, 0.6562]], "relaxed_in": "r²SCAN+U (U = 2.7 eV on Mo)", "starting_structure": "a calculated one from the Alexandria database"}, "ground_state": {"method": "r²SCAN+U", "program": "dft", "energy_above_hull_meV_per_atom": 33, "magnetic_order": "ferromagnetic", "kind_of_order_is_decided_in_this_method": false}, "notes_on_the_results": {"notes": ["Relaxing moves the nearest atoms: 8 O by 0.10 to 0.24 Å outwards.", "The crystal's gap in r²SCAN+U is 2.01 eV, and the vacancy leaves 3.0 empty states in it, about 0.9 eV above the valence band. Further empty levels lie down to about 0.2 eV under the conduction band.", "If Y's charge in the crystal is +3, as was assumed, its vacancy leaves three holes. A U can hold them on single atoms, so relaxations were started with them on chosen atoms, and with none chosen. In the lowest, they go mainly to 1 Mo at 3.4 Å, 1 Mo at 3.5 Å and 1 Mo at 3.6 Å from the empty site. The moment within those atoms' spheres is 0.6 to 0.7 μB, against 1.2 in the crystal. Of the three starts, one ended in that state. The start on 1 Mo at 3.4 Å, 1 Mo at 3.5 Å and 1 Mo at 3.6 Å ended with them on 1 Mo at 3.4 Å, 1 Mo at 3.5 Å and 1 Mo at 3.6 Å, 0.07 eV higher. The start on 1 Mo at 3.4 Å, 1 Mo at 3.5 Å and 1 Mo at 5.7 Å ended with them on 1 Mo at 3.4 Å, 1 Mo at 3.5 Å and 1 Mo at 5.7 Å, 0.17 eV higher. No start put a lone hole on a single anion. Other placements may be lower.", "A learned potential (PET-OMat) gave DFT its first guess, and found no other low minimum by pushing the atoms around this vacancy. Four further starting structures for DFT had a new bond between two of the vacancy's anions, or one anion moved into the empty site. Those gave no clearly lower form. Also relaxed: the same site from a starting structure with bonded anions, 3.82 eV higher (its largest move is O's 0.73 Å and its shortest new contact is O–O at 1.47 Å).", "The remaining notes are on the crystal's structure and ground state.", "The magnetic order is undecided, since the lowest states are too close to rank with confidence.", "The gap depends on the order: in r²SCAN+U and on the same k-points, another state, with opposed spins and no net moment, has a gap that is 0.46 eV wider.", "A U works against bonds between atoms of Mo or W, and favours moments in their place. In this crystal, atoms of Mo or W have moments, and their polyhedra share edges or faces. Not all such neighbours really bond. But if these do, their moments, their couplings and the gap may be false, and a form with shorter bonds may be more stable. An oxide may also seem much more stable than it is: of 36 with such moments, the U lowered the energy above the hull in 28, and by over 100 meV per atom in 11."]}, "run_times": {"this_property": ["The learned potential PET-OMat, relaxations of a supercell with a vacancy (127 atoms, 1 defect position): 97 s on 16 vCPUs (AMD EPYC).", "r²SCAN+U relaxation in a fixed cell, 16 runs (9 k-points, spin-polarised): from 3.5 min (128 atoms, 5 steps) to 24 min (127 atoms, 20 steps) on 16 vCPUs (AMD EPYC), summing to 3.6 h.", "r²SCAN+U single point, 2 runs (32 atoms, spin-polarised): 61 s (36 k-points) and 66 s (64 k-points) on 4 vCPUs (Intel Xeon).", "r²SCAN+U single point (127 atoms, 16 k-points, spin-polarised): 3.9 min on 16 vCPUs (AMD EPYC).", "Together these used 59 vCPU-hours.", "Its runs, timed or not, include those on the perfect crystal, but not any shared ones behind its element's energy."]}}